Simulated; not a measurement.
{"formula": "NaBiMoReO8", "space_group": "I-4", "property": "magnetic ground state among collinear orders", "method": {"name": "r²SCAN+U (U = 2.7 eV on Mo)", "program": "dft", "known_error": "On oxides and halides with a U in our tests, it told rightly whether a magnet has a net moment or is an antiferromagnet in 158 of 184, missed measured ordered moments by 0.3 μB on average, and gave an order to 10 of 11 that really have none. Its competing phases and elements may have used any of our builds. Put on one zero, their energies agreed within 0.13 meV per atom in nine of ten, but about one magnetic run in fifty ended in another state."}, "notes": ["The moments are spins alone, and a site's is that within a sphere whose radius is about 0.4 of its atom's shortest bond.", "A label such as O2 counts that element's sites, in the structure's order.", "The values with spin–orbit coupling rest on a further run, with no atom moved and the spins started along c. All the others leave it out.", "The ground state's two gaps alone don't show whether spin–orbit coupling has inverted the bands.", "With spin–orbit coupling a gap in r²SCAN+U is usually too narrow, unless the bands are inverted, so it needn't be nearer the real one than the gap without."], "caution": "Some of these results are doubtful; see the notes after them.", "values": {"magnetic_order": "antiferromagnetic", "kind_of_order_is_decided_in_this_method": true, "net_moment_μB_per_formula_unit": 0.0, "site_moments_μB": {"Re": [0.29, -0.29], "O2": [0.04, -0.04]}, "with_spin_orbit": {"sizes_of_spin_moments_μB": {"Re": 0.25}}, "without_it_on_the_same_k_points": {"sizes_of_spin_moments_μB": {"Re": 0.29}}, "list_of_orders": [{"order": "the ground state's order (spins opposed in half of the Re–Re pairs at 5.29 Å and half at 6.86 Å)", "energy_meV_per_magnetic_atom": -22}, {"order": "parallel spins", "energy_meV_per_magnetic_atom": 0}, {"order": "spins opposed in none of the Re–Re pairs at 5.29 Å and all at 6.86 Å", "energy_meV_per_magnetic_atom": 0.9}, {"order": "spins opposed in all of the Re–Re pairs at 5.29 Å and half at 6.86 Å", "energy_meV_per_magnetic_atom": 0.9}]}, "structure": {"cell": {"a": 5.287, "c": 11.505}, "sites": [["Na", "2a", 0, 0, 0], ["Bi", "2c", 0, 0.5, 0.25], ["Mo", "2b", 0, 0, 0.5], ["Re", "2d", 0, 0.5, 0.75], ["O", "8g", 0.147, 0.2381, 0.4141], ["O", "8g", 0.1568, 0.7447, 0.8283]], "relaxed_in": "r²SCAN+U (U = 2.7 eV on Mo)", "starting_structure": "a calculated one from the Open Quantum Materials Database"}, "ground_state": {"method": "r²SCAN+U", "program": "dft", "energy_above_hull_meV_per_atom": 75}, "notes_on_the_results": {"notes": ["By their coarse meshes of k-points, the list's energies can be several meV off.", "Spins are opposed in half of the Re–Re pairs at 5.29 Å and in half at 6.86 Å. The spins form alternating (101) layers, 4.8 Å apart.", "This is the lowest state found from five collinear starts. The list's distances and energies, per Re, are from rougher runs with fewer k-points, on the structure relaxed from parallel spins. With the two compared states relaxed and with the full k-points, this state lies 22 meV per Re below parallel spins. The list leaves out the state without moments, which lies at +148.", "Where a spin is spread over several atoms, as here, the gap in r²SCAN+U was mostly from a tenth to nearly all of HSE06's in our tests."]}}